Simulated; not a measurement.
{"formula": "(NF4)(BF4)", "space_group": "Pbcm", "property": "band gap", "method": {"name": "HSE06, without phonons or spin–orbit coupling, but for the values that name the coupling", "program": "dft", "known_error": "In our tests on crystals of molecules or rare-gas atoms, HSE06's gap was 2 to 4.6 eV narrower than our G₀W₀'s and 3.8 narrower than one measured band gap, though 0.3 above one edge of absorption."}, "notes": ["Coordinates of k are in the reciprocal axes of the conventional cell."], "values": {"band_gap_eV": 7.08, "gap_type": "indirect", "valence_top_at": "zone-boundary point k = (0.5, 0, 0)", "conduction_bottom_at": "Γ", "least_direct_gap_eV": 7.12, "least_direct_gap_at": "Γ", "band_gap_with_spin_orbit_eV": 7.07}, "structure": {"cell": {"a": 4.956, "b": 9.836, "c": 9.531}, "sites": [["B", "4d", 0.0982, 0.0126, 0.25], ["N", "4c", 0.4727, 0.25, 0], ["F", "4d", 0.1841, 0.5052, 0.25], ["F", "4d", 0.1738, 0.1507, 0.25], ["F", "8e", 0.1997, 0.5507, 0.6296], ["F", "8e", 0.3193, 0.1588, 0.5612], ["F", "8e", 0.3738, 0.6896, 0.0939]], "relaxed_in": "r²SCAN+rVV10", "starting_structure": "a calculated one from the Materials Project"}, "ground_state": {"method": "r²SCAN+rVV10", "program": "dft", "energy_above_hull_meV_per_atom": 0, "band_gap_eV": 4.92, "magnetic_order": "none"}, "notes_on_the_results": {"notes": ["The gap with spin–orbit coupling is HSE06's, less the 0.01 eV that the coupling takes from the gap in r²SCAN on this structure."]}, "run_times": {"this_property": ["HSE06 single point with band energies (40 atoms, 12 k-points, bands at 4 k-points): 26 s on 16 vCPUs (Intel Xeon).", "r²SCAN single point (40 atoms, 24 k-points): 16 s on 4 vCPUs (Intel Xeon).", "r²SCAN single point (40 atoms, 90 k-points): 16 s on 16 vCPUs (Intel Xeon).", "r²SCAN single point with band energies, 2 runs (40 atoms, 24 k-points): 9 s (bands at 8 k-points) and 13 s (bands at 59 k-points) on 16 vCPUs (Intel Xeon).", "r²SCAN+SOC single point with band energies (40 atoms, 24 k-points, with a search for the band edges over many further k-points): 36 s on 16 vCPUs (Intel Xeon).", "Together these used 28 vCPU-minutes.", "Of these, the runs added for a study of the band edges with spin–orbit coupling (methods run: r²SCAN, r²SCAN+SOC) used 21 vCPU-minutes.", "A calculation may also rest on runs that weren't added for it."]}}